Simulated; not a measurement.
{"formula": "TiCr2", "space_group": "P6_3/mmc", "property": "relaxed structure and formation energy", "method": {"name": "r²SCAN", "program": "dft", "known_error": "On alloys and other crystals with few anions or none in our tests, it missed measured formation enthalpies by 0.05 eV per atom and volumes by 1.5% on average. Its competing phases and elements may have used one too. Put on one zero, their energies agreed within 0.13 meV per atom in nine of ten, but about one magnetic run in fifty ended in another state."}, "notes": ["A learned potential took the relaxation's first steps, and DFT finished it. No distortion of lower symmetry was looked for, except any that an order of spins or orbitals brings, so the crystal may be unstable against one.", "The hull is built from a list of measured and predicted phases of these elements, in the same method. Most of those were relaxed by a learned potential and then loosely by DFT, which in a few left the potential's cell as it was.", "In our tests the cohesive energies of 22 transition metals missed by 0.4 eV per atom on average, and a compound carries its elements' errors in proportion.", "The states at the Fermi level are averaged over about 0.1 eV.", "A label such as Cr1 counts that element's sites, in the structure's order.", "The formation energy is relative to ω-Ti (lower in r²SCAN than its usual form) and antiferromagnetic bcc Cr.", "A real form can lie above another if it is made at high pressure or temperature. DFT can also misrank two forms, as r²SCAN puts rutile above anatase, and hcp Co above bcc.", "r²SCAN puts the magnetic metals Cr, Fe and Co too low in energy beside many of their compounds, so one that has been made can seem unstable, most of all where that element is among its competing phases. In our tests, the formation energies of CoSb, Co₂P, Zr₂Co, HfCo₂, FeGe, FeSi and Cr₃Si lay about 0.1 to 0.2 eV per atom above measured ones, but those of Pt's alloys with Cr or Fe (CrPt₃, FePt, FePt₃ and Fe₃Pt) lay about as far below."], "caution": "Some of these results are doubtful; see the notes after them.", "values": {"formation_energy_eV_per_atom": 0.103, "energy_above_hull_meV_per_atom": 103, "cohesive_energy_eV_per_atom": 3.78, "band_gap_eV": 0.0, "states_at_fermi_level_per_eV_per_atom": 0.53, "unenhanced_sommerfeld_coefficient_mJ_per_K2_per_mol_of_atoms": 1.26, "density_g_per_cm3": 6.35, "volume_Å3_per_atom": 13.25, "magnetic_order": "none", "dimensions_of_bonding": 3, "is_polar": false, "nearest_neighbours_Å": {"Cr–Cr": 2.38, "Ti–Cr": 2.78}, "neighbours": {"Ti": "12 Cr (3 at 2.78 and 9 at 2.84 Å) and 4 Ti (1 at 2.95 and 3 at 2.96 Å)", "Cr1": "6 Cr at 2.41 Å and 6 Ti at 2.84 Å [icosahedron]", "Cr2": "6 Cr (2 at 2.38, 2 at 2.41 and 2 at 2.47 Å) and 6 Ti (2 at 2.78 and 4 at 2.84 Å) [icosahedron]"}, "lowest_mixture_of_other_formulas": [{"formula": "Cr", "share_of_atoms": 0.667}, {"formula": "Ti", "share_of_atoms": 0.333}], "energy_above_that_mixture_meV_per_atom": 103}, "measured": ["Measured at an unlisted temperature: a = 4.932 Å and c = 8.005 Å (Dopovidi Akademii Nauk Ukrains'koi RSR, Seriya A: Fiziko-Tekhnichni ta Matematichni Nauki, page 837, 1970; COD 1525361). The relaxed volume is 5.7% smaller. In the measured cell, the relaxed fractional coordinates put every atom within 0.03 Å of its measured place.", "Measured: volume 14.05 Å³/atom (diffraction)."], "structure": {"cell": {"a": 4.856, "c": 7.784}, "sites": [["Ti", "4f", "1/3", "2/3", 0.0604], ["Cr", "2a", 0, 0, 0], ["Cr", "6h", 0.8301, 0.6602, 0.25]], "relaxed_in": "r²SCAN", "before_relaxation": {"source": "a measured one from the Crystallography Open Database", "space_group": "P6_3/mmc", "cell": {"a": 4.932, "c": 8.005}, "sites": [["Ti", "4f", "1/3", "2/3", 0.0625], ["Cr", "2a", 0, 0, 0], ["Cr", "6h", 0.833, 0.666, 0.25]]}}, "notes_on_the_results": {"notes": ["Its volume ends 6% smaller than in the measured structure from which it began, which is beyond the usual error.", "Another structure of this formula, one from the Materials Project in space group Fd-3m, lies 21 meV per atom below the crystal. That structure has a formation energy of 0.082 eV per atom and 13.2 Å³ per atom, and is listed with 6 atoms in its primitive cell. On its own mesh of k-points, that structure's gap is zero in r²SCAN. The Materials Project or the COD lists a sample in that space group.", "The relaxed crystal is itself among the listed phases, one from the Materials Project, and the Materials Project or the COD lists a sample in its space group.", "No lower state came from starting with parallel or opposed spins."]}, "run_times": {"relaxation_and_ground_state": ["r²SCAN single point, 11 runs (12 atoms): from 9 s (320 k-points, light settings) to 38 s (320 k-points, spin-polarised, light settings) on 4 vCPUs (AMD EPYC), summing to 3.5 min.", "r²SCAN single point, 14 runs (spin-polarised, light settings): from 12 s (12 atoms, 320 k-points) to 91 s (24 atoms, 160 k-points) on 16 vCPUs (AMD EPYC), summing to 7.6 min.", "r²SCAN relaxation, 7 runs (12 atoms): from 8 s (320 k-points, 5 steps) to 97 s (320 k-points, spin-polarised, 7 steps) on 16 vCPUs (AMD EPYC), summing to 4.2 min.", "r²SCAN single point, 3 runs (12 atoms, spin-polarised, light settings): from 3.8 min to 6.4 min (both of those: 245 k-points) on 4 vCPUs (AMD EPYC), summing to 14 min.", "r²SCAN single point (24 atoms, 120 k-points, spin-polarised, light settings): 3.0 min on 16 vCPUs (AMD EPYC).", "r²SCAN single point with band energies (12 atoms, 320 k-points, bands at 138 k-points): 9 s on 16 vCPUs (AMD EPYC).", "Together these used 5.2 vCPU-hours."]}}